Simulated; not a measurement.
{"series": "Se_S in monolayer MoS₂", "what_changes": "the biaxial strain", "about": "These values are gathered from the members' own records, and the series may have further members that aren't given here. A pair of members is compared in the methods that have both. The methods disagree on it if two put it in opposite orders, each by more than any stated margin, and it's otherwise too close to tell if one is within that margin. Signs are counted likewise. A percentage is null where the mean size is within the margin. Agreement between methods doesn't show that they're right.", "quantities": [{"quantity": "the neutral defect's formation energy, with every element from its own phase, in eV", "methods_and_checks": ["Plane-wave DFT, of single defects or pairs in free-standing monolayers, in cells of 72 to 252 sites at Γ, with no spin–orbit coupling. Each charge's lowest shape and spin was searched for, and charged cells are corrected to a lone defect. HSE06, r²SCAN+rVV10 and rev-vdW-DF2 are relaxed on their own lattices. The screened hybrid, whose exact exchange follows the sheet's screening, is a single point on HSE06's structure. X_Y is X on a site of Y, v a vacancy, ad an adatom and i an interstitial. The levels missed their lab check, by about 15% of the gap against 12 that were measured on substrates, and ordered those no better than chance. HSE06's type of doping was right in 24 of 26 cases. No formation energy was checked against a measurement."], "members": [{"member": "-2%", "HSE06": 0.38, "r²SCAN+rVV10": 0.44, "rev-vdW-DF2": 0.48}, {"member": "0%", "HSE06": 0.31, "r²SCAN+rVV10": 0.36, "rev-vdW-DF2": 0.41}, {"member": "+2%", "HSE06": 0.23, "r²SCAN+rVV10": 0.29, "rev-vdW-DF2": 0.34}, {"member": "+4%", "HSE06": 0.16, "r²SCAN+rVV10": 0.22, "rev-vdW-DF2": 0.27}], "agreement": {"margin": 0.1, "all methods": {"on_each_member's_sign": {"agree": 4, "disagree": 0}, "on_each_pair's_order": {"agree": 3, "disagree": 0, "too_close_to_tell": 3}}, "r²SCAN+rVV10 against HSE06": {"on_each_member's_sign": {"agree": 4, "disagree": 0}, "on_each_pair's_order": {"agree": 3, "disagree": 0, "too_close_to_tell": 3}, "mean_difference": 0.0575, "mean_absolute_difference_as_percent_of_the_mean_size": 21.3, "mean_absolute_difference_in_changes_between_members_as_percent_of_their_mean_size": 4.1}, "rev-vdW-DF2 against HSE06": {"on_each_member's_sign": {"agree": 4, "disagree": 0}, "on_each_pair's_order": {"agree": 3, "disagree": 0, "too_close_to_tell": 3}, "mean_difference": 0.105, "mean_absolute_difference_as_percent_of_the_mean_size": 38.9, "mean_absolute_difference_in_changes_between_members_as_percent_of_their_mean_size": 5.4}}}]}